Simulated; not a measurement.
{"formula": "NaAlP2S6", "space_group": "Fdd2", "property": "Seebeck coefficient against doping and temperature", "of": {"carriers": "electrons"}, "method": {"name": "Boltzmann equation at a constant relaxation time, on HSE06's bands with spin–orbit coupling, as our own script fitted them to its levels and r²SCAN's", "program": "The DFT code and BoltzTraP2 26.3.1", "known_error": "In our only tests with gaps over 1 eV in r²SCAN, on three oxides and TiCoSb, whose gaps reach 2.2 eV, it fell short of all 14 measured coefficients, typically by a third. Our checks add no k-points between the lines that a note describes, so a value can occasionally be off by several times what they show, above all where many bands cross near an edge, as in a supercell."}, "notes": ["Each mass is that of one parabolic band with as many electrons and the same conductivity or Seebeck coefficient.", "The values without an axis are for grains of all orientations side by side.", "While one sign of carrier conducts, the coefficient depends on how the relaxation time changes with energy, and not on its length. The second set of values has scattering in proportion to the density of states, which in doped crystals missed measurements by more, nearly always falling short, and sometimes had the wrong sign.", "The highest power factor is sought among the dopings of 10¹⁷ to 10²¹ per cm³ that give the coefficient the carriers' own sign, and leave the Fermi level within 0.5 eV of the gap.", "Doping only moves the Fermi level in the static crystal's bands, which is crude at 10²¹ per cm³. Phonon drag and polarons are left out, and whether the crystal can be so doped or so heated isn't calculated.", "The remaining notes are on the crystal's structure and ground state.", "The gap in r²SCAN is typically 20 to 30% too narrow, by our tests."], "values": {"net_doping_per_cm3": [1e+18, 1e+19, 1e+20, 1e+21], "seebeck_coefficient_microvolt_per_K": {"300 K": [-524, -327, -144, -31], "600 K": [-607, -409, -216, -56], "900 K": [-651, -452, -256, -75]}, "seebeck_coefficient_with_scattering_by_density_of_states_microvolt_per_K": {"300 K": [-485, -289, -112, -6], "600 K": [-565, -367, -176, -18], "900 K": [-607, -409, -214, -38]}, "seebeck_coefficient_by_axis_microvolt_per_K": {"a": {"300 K": [-522, -325, -142, -26], "600 K": [-603, -405, -211, -48], "900 K": [-644, -446, -250, -67]}, "b": {"300 K": [-538, -341, -156, -41], "600 K": [-625, -427, -234, -75], "900 K": [-672, -474, -278, -97]}, "c": {"300 K": [-522, -326, -143, -30], "600 K": [-605, -407, -214, -54], "900 K": [-648, -450, -254, -72]}}, "conductivity_over_relaxation_time_1e18_per_ohm_m_s": {"300 K": [0.034, 0.34, 3.4, 28], "600 K": [0.033, 0.33, 3.2, 26], "900 K": [0.03, 0.3, 3.0, 23]}, "conductivity_over_relaxation_time_by_axis_1e18_per_ohm_m_s": {"a": {"300 K": [0.014, 0.14, 1.4, 11], "600 K": [0.013, 0.13, 1.3, 9.6], "900 K": [0.012, 0.12, 1.2, 8.5]}, "b": {"300 K": [0.0095, 0.096, 1.0, 11], "600 K": [0.01, 0.1, 1.1, 11], "900 K": [0.01, 0.1, 1.1, 10]}, "c": {"300 K": [0.079, 0.79, 7.8, 63], "600 K": [0.075, 0.75, 7.4, 58], "900 K": [0.069, 0.69, 6.7, 52]}}, "fermi_level_above_the_conduction_band_bottom_eV": {"300 K": [-0.09, -0.03, 0.05, 0.27], "600 K": [-0.24, -0.12, 0.01, 0.26], "900 K": [-0.41, -0.23, -0.04, 0.24]}, "conductivity_mass_in_electron_masses": {"300 K": [0.82, 0.82, 0.83, 1.0], "600 K": [0.85, 0.86, 0.87, 1.1], "900 K": [0.93, 0.93, 0.95, 1.2]}, "seebeck_mass_in_electron_masses": {"300 K": [1.3, 1.3, 1.2, 1.0], "600 K": [1.2, 1.2, 1.2, 0.95], "900 K": [1.1, 1.1, 1.1, 0.86]}, "highest_power_factor_over_relaxation_time_1e10_W_per_m_K2_s": {"300 K": 7.0, "600 K": 17, "900 K": 24}, "doping_at_that_power_factor_per_cm3": {"300 K": 1e+20, "600 K": 2e+20, "900 K": 3e+20}, "seebeck_coefficient_at_that_power_factor_microvolt_per_K": {"300 K": -139, "600 K": -156, "900 K": -172}, "gap_of_these_bands_eV": 3.7}, "structure": {"cell": {"a": 8.198, "b": 11.026, "c": 20.862}, "sites": [["Na", "8a", 0, 0, 0], ["Al", "8a", 0, 0, 0.3361], ["P", "16b", 0.1102, 0.4409, 0.6758], ["S", "16b", 0.0038, 0.2786, 0.8487], ["S", "16b", 0.03, 0.2392, 0.5099], ["S", "16b", 0.034, 0.267, 0.668]], "relaxed_in": "r²SCAN", "starting_structure": "a calculated one from the Materials Project"}, "ground_state": {"method": "r²SCAN", "program": "dft", "energy_above_hull_meV_per_atom": 0, "magnetic_order": "none"}, "notes_on_the_results": {"notes": ["The bands are r²SCAN's, corrected by a fit to HSE06's own levels at 34 k-points. Near the edges the fit misses a point that is left out of it by about 2 meV, on average.", "The bands have a gap of 3.70 eV, against a gap of 3.06 eV in r²SCAN with spin–orbit coupling.", "Within 0.3 eV of their bottom, the conduction bands have minima at Γ (one valley).", "The sums count the calculated bands' states within 1.2 eV of the band edges, with BoltzTraP2's limit on the Fermi function's argument (fd._FD_XMAX) set to 60. For the second set, our script finds the mean squared velocity at each energy in bins of 0.005 meV, on up to eight randomly shifted k-meshes.", "BoltzTraP2 interpolated the bands from 824 k-points that symmetry leaves distinct, and misses further points near the edges by about 1 meV. The crystal's lattice planes lie up to 10.4 Å apart, so each k-point near a band edge was put on a line of 16 across the zone, at right angles to those planes. As a check, the sums were repeated with lines of half as many, and with a Fourier series that is smoother from one line to the next, each time with other random shifts. That changes the given tables of Seebeck coefficients and conductivities by 1% or less, with a coefficient's size taken as at least 86 μV/K and at most 500."]}, "run_times": {"this_property": ["r²SCAN+SOC single point with band energies, 7 runs (20 atoms, 24 k-points): from 12 s (bands at 5 k-points) to 78 s (bands at 64 k-points) on 16 vCPUs (AMD EPYC), summing to 4.8 min.", "Gaussian-process model of a hybrid's correction to the bands, 3 runs: 1 to 2 s each on 4 vCPUs (AMD EPYC), summing to 5 s.", "HSE06+SOC single point with band energies, 2 runs (20 atoms, 9 k-points, light settings): 4.2 min (bands at 12 k-points) and 5.3 min (bands at 18 k-points) on 16 vCPUs (AMD EPYC).", "r²SCAN+SOC single point with band energies, 6 runs (20 atoms, 24 k-points): from 2.9 min to 6.1 min (both of those: bands at 110 k-points) on 16 vCPUs (Intel Xeon), summing to 25 min.", "BoltzTraP2, band interpolation and Boltzmann transport, 3 runs (20 atoms, 38 bands): from 40 s (439 irreducible k-points) to 45 s (824 irreducible k-points) on 4 vCPUs (AMD EPYC), summing to 2.2 min.", "BoltzTraP2, band interpolation and search for valleys (20 atoms, 38 bands, 169 irreducible k-points): 5 s on 4 vCPUs (AMD EPYC).", "Together these used 11 vCPU-hours."]}}